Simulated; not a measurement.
{"formula": "BaNb2V2O11", "space_group": "R-3m", "property": "band gap under pressure", "method": {"name": "r²SCAN, from cells of slightly less and more volume with the shape and atoms relaxed, at 0 K", "program": "dft", "known_error": "In our tests of r²SCAN on nine mostly stiff crystals without moments, the gap's dE/d ln V was on average 1.0 eV from the measured one and its dE/dP 7 meV per GPa, though a soft crystal's error per GPa can be many times that."}, "notes": ["The remaining notes are on the crystal's structure and ground state.", "In our tests on thirteen oxides of pentavalent V, the gap in r²SCAN was from 13% narrower than the measured one to 30% wider, and more often wider."], "values": {"gap_slope_with_pressure_meV_per_GPa": 15.3, "gap_slope_with_log_volume_eV": -1.37, "least_direct_gap_slope_with_log_volume_eV": -1.39, "hydrostatic_bulk_modulus_GPa": 89.6}, "structure": {"cell": {"a": 5.556, "c": 28.254}, "sites": [["Ba", "3a", 0, 0, 0], ["Nb", "6c", 0, 0, 0.1306], ["V", "6c", 0, 0, 0.3982], ["O", "6c", 0, 0, 0.3401], ["O", "9d", 0.5, 0, 0.5], ["O", "18h", 0.1616, 0.8384, 0.0831]], "relaxed_in": "r²SCAN", "starting_structure": "a calculated one from the Materials Project"}, "ground_state": {"method": "r²SCAN", "program": "dft", "energy_above_hull_meV_per_atom": 0, "band_gap_eV": 2.62, "magnetic_order": "none"}, "notes_on_the_results": {"notes": ["With 2% less and more volume (steps of 0.02 in ln V), and the shape and atoms relaxed, the pressure changes by +1.90 and −1.68 GPa, which is a bulk modulus of 89.6 GPa. Each 1% of volume changes a by 0.23% and c by 0.55%.", "The r²SCAN gap changes by +27 meV when squeezed and by −27 meV when stretched, so dE/d ln V is −1.37 eV and dE/dP is 15.3 meV per GPa.", "The least direct gap changes by +28 meV when squeezed and by −28 meV when stretched, so its dE/d ln V is −1.39 eV and its dE/dP is 15.6 meV per GPa."]}, "run_times": {"this_property": ["r²SCAN relaxation in a fixed cell, 5 runs (16 atoms, 196 k-points): from 13 s (2 steps) to 31 s (6 steps) on 16 vCPUs, summing to 1.7 min.", "r²SCAN single point with band energies, 3 runs (16 atoms, 32 k-points): from 14 s (bands at 26 k-points) to 18 s (bands at 30 k-points) on 4 vCPUs (Intel Xeon), summing to 46 s.", "Together these used 30 vCPU-minutes."]}}